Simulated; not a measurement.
{"formula": "TiTa5C6", "space_group": "C2/m", "property": "optical response and colour of a metal", "method": {"name": "r²SCAN", "program": "dft", "known_error": "In our tests on 21 metals, its reflectance near 633 nm missed the measured one by 4 percentage points in the median, but by 19 to 28 in copper, TiN and AuAl₂, and in an earlier test by 38 in VN."}, "notes": ["The spectrum is that of independent particles, without local fields or spin–orbit coupling. The free electrons' damping isn't calculated, but taken as 0.1 eV. The transitions between bands are smeared by 0.1 eV, and their lifetimes, which would smooth peaks and dips, are left out.", "A reflectance is a flat surface's at normal incidence, and the colour is that of its mirror reflection in daylight. They and ε are means over polarisations. The film is free-standing and has that mean ε, and the sunlight is AM1.5G. The sphere is far smaller than the wavelength, and a value for a range is a mean over photon energy. The dip is the lowest clear local minimum from 390 to 750 nm, and its place is only rough.", "The lowest plasmon is taken as the first energy at which ε₁ rises through zero with an ε₂ under 2, or under 5 if that zero is sharp. The strongest peak of energy loss can lie far higher. Over 8 eV ε₁ often grazes zero, so the plasmon can be many eV wide, and another zero could have counted. Its energy hasn't been tested against measurement."], "structure": {"cell": {"a": 5.44, "b": 9.424, "c": 5.439, "beta": 109.46}, "sites": [["Ti", "2a", 0, 0, 0], ["Ta", "2d", 0, 0.5, 0.5], ["Ta", "4g", 0, 0.3334, 0], ["Ta", "4h", 0, 0.1647, 0.5], ["C", "4i", 0.2482, 0, 0.7523], ["C", "8j", 0.2485, 0.1656, 0.2491]], "relaxed_in": "r²SCAN", "starting_structure": "a calculated one from the Alexandria database"}, "values": {"unscreened_plasma_energy_of_free_electrons_eV": 7.2, "least_unscreened_plasma_energy_over_polarisations_eV": 6.99, "polarisation_of_plasmon_and_onset": "none, as they are those of the mean ε", "lowest_plasmon_eV": 23.97, "interband_onset_eV": null, "reflectance_percent": {"450 nm": 30, "550 nm": 42, "633 nm": 57, "650 nm": 58}, "permittivity_at_633_nm": {"ε1": -5.5, "ε2": 8.7}, "dip_in_reflectance": {"wavelength_nm": 440, "reflectance_percent": 30}, "interband_ε2": {"0.5 eV": 24, "0.75 eV": 11, "1 eV": 11, "1.25 eV": 9.0, "1.5 eV": 8.4, "2 eV": 7.7, "3 eV": 6.9, "5 eV": 12}, "plasmonic_quality_−ε1/ε2_at_633_nm": 0.63, "colour_CIELAB": {"L*": 72, "a*": 9, "b*": 17, "C*": 19}, "sunlight_absorbed_by_an_opaque_piece_percent": 36, "daylight_through_a_10_nm_film_percent": 49, "width_of_hyperbolic_range_eV": 0.0, "absorption_of_a_small_sphere_in_water_um2_per_um3": {"400 to 700 nm": 24, "700 to 1350 nm": 5.5}, "mean_interband_ε2_from_800_to_2500_nm": 11}, "ground_state": {"method": "r²SCAN", "program": "dft", "energy_above_hull_meV_per_atom": 0, "magnetic_order": "none"}, "notes_on_the_results": {"notes": ["The free electrons' plasma energy is 7.20 eV (7.4 at 52° from c, 7.3 along b and 7.0 at 33° from a). The mean ε₁ first rises through zero at 2.38 eV, but with an ε₂ of 6.8 that is too damped to count as a plasmon. The lowest zero that is sharp, or has little loss, is the plasmon at 23.97 eV.", "Up to 8 eV, the mean ε₂ of the transitions between bands has a local peak of 16 at 4.3 eV. It is already over 1 at 0.3 eV, the lowest energy that is looked at, so no onset is given. A clear window, in which it stays under 1 just above the plasmon, is looked for only where the plasmon lies under 5 eV.", "Between 0.5 and 5 eV, a small sphere of it in water absorbs with its most prominent peak at 2.22 eV, where its cross-section for each volume is 32 μm² per μm³ and ε is −2.0 + 7.0i for the polarisation that absorbs most. By 5 eV that cross-section has risen further, to 39. The sphere's plasmon needs ε₁ near −3.5 and a small ε₂.", "From 6.91 eV to 7.01 eV, ε₁ is negative for one polarisation and positive for another. But to count as hyperbolic it has to be larger in size than ε₂ in both, and no such range is 0.05 eV wide. Within that stretch it comes nearest at 6.97 eV, where ε is −0.25 + 9.7i at 40° from a and 0.30 + 10i at 21° from c."]}, "run_times": {"this_property": ["r²SCAN single point with independent-particle optics (12 atoms, 8×8×8 k-mesh, 74 empty bands): 15 min on 16 vCPUs (AMD EPYC)."]}}